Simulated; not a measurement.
{"formula": "SrMg3SiN4", "space_group": "I4_1/a", "property": "the band gap as a Kohn–Sham gap plus an explicit derivative discontinuity", "method": {"name": "the GLLB-SC potential, starting from the crystal as relaxed in r²SCAN", "program": "GPAW 26.7.0", "run_in": "GLLB-SC", "in_general": "Kuisma and colleagues' potential (2010) models exact exchange, and jumps when an electron is added. It runs self-consistently on the ground state's structure, in any antiferromagnetic order, without spin–orbit coupling. Against measured gaps (Tran and Blaha's list, 2017), at measured cells, ours err by 0.35 eV without bias for 29 common s–p semiconductors. They average 0.8 eV too high for 19 wide-gap insulators, and 0.9 too low for four copper(I) compounds. GPAW gives the levels and the discontinuity, and our own scripts find the band edges. Any check in JDFTx uses pseudopotentials from an atomic solver of our own, since it can't read GPAW's files."}, "values": {"band_gap_in_GLLB-SC_in_eV": 4.85, "excess_of_the_least_direct_gap_over_the_band_gap_in_GLLB-SC_in_eV": 0.27}, "structure": {"origin_choice": 2, "cell": {"a": 11.519, "c": 13.543}, "sites": [["Sr", "16f", 0.2393, 0.0113, 0.3248], ["Mg", "16f", 0.0032, 0.3898, 0.8204], ["Mg", "16f", 0.0213, 0.4104, 0.5604], ["Mg", "16f", 0.0264, 0.4044, 0.0621], ["Si", "16f", 0.0358, 0.427, 0.3064], ["N", "16f", 0.0436, 0.096, 0.4171], ["N", "16f", 0.0531, 0.0767, 0.2001], ["N", "16f", 0.0804, 0.0749, 0.6856], ["N", "16f", 0.0934, 0.086, 0.9485]], "relaxed_in": "r²SCAN", "starting_structure": "a measured one from the Crystallography Open Database"}, "notes_on_the_results": {"notes": ["Band gap in GLLB-SC, by GPAW, on the structure that r²SCAN gave: 4.85 eV, indirect, from a point near k = (0, 0, 0.83) to Γ. The least direct gap is 5.12 eV, at Γ. Here k is in the reciprocal axes of the conventional cell.", "The Kohn–Sham levels lie 3.36 eV apart, and the derivative discontinuity raises the empty ones by 1.49 eV.", "Band gap in r²SCAN itself, by our DFT code in the ground state: 3.16 eV, indirect, from a point near k = (0, 0, 0.83) to Γ."]}, "run_times": {"this_calculation": ["GPAW, GLLB-SC ground state and band-edge search (72 atoms, 16 k-points): 2.6 h on 16 vCPUs (AMD EPYC)."]}}